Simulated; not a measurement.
{"formula": "YMnGa4", "space_group": "Cmcm", "property": "magnetic ground state among collinear orders", "method": {"name": "r²SCAN", "program": "dft", "known_error": "On metals of V to Ni other than oxides and halides in our tests, it told rightly whether a magnet has a net moment or is an antiferromagnet in 82 of 96, made strong magnets' net moments 14% too large on average, and gave moments to 13 of 22 that have no magnetic order. Its competing phases and elements may have used any of our builds. Put on one zero, their energies agreed within 0.13 meV per atom in nine of ten, but about one magnetic run in fifty ended in another state."}, "notes": ["The moments are spins alone, and a site's is that within a sphere whose radius is about 0.4 of its atom's shortest bond.", "A label such as Ga3 counts that element's sites, in the structure's order.", "Plain r²SCAN's moments in the antiferromagnetic metals that we tested were about right where the measured ones are large, but 1 to 2 μB too high where those are about 2 μB or less. Plain r²SCAN also gives moments, small or large, to many metals that have no magnetic order."], "caution": "Some of these results are doubtful; see the notes after them.", "structure": {"cell": {"a": 4.16, "b": 16.183, "c": 6.377}, "sites": [["Y", "4c", 0, 0.3911, 0.25], ["Mn", "4c", 0, 0.7279, 0.25], ["Ga", "4a", 0, 0, 0], ["Ga", "4c", 0, 0.574, 0.25], ["Ga", "8f", 0, 0.1727, 0.0487]], "relaxed_in": "r²SCAN", "starting_structure": "a calculated one from the Alexandria database"}, "values": {"magnetic_order": "antiferromagnetic", "kind_of_order_is_decided_in_this_method": true, "net_moment_μB_per_formula_unit": 0.0, "site_moments_μB": {"Mn": [3.34, -3.34], "Ga3": [0.05, -0.05]}, "list_of_orders": [{"order": "the ground state's order (spins opposed in none of the Mn–Mn pairs at 3.88 Å, none at 4.17 Å and all at 7.99 Å)", "energy_meV_per_magnetic_atom": -23}, {"order": "parallel spins", "energy_meV_per_magnetic_atom": 0}, {"order": "spins opposed in half of the Mn–Mn pairs at 3.88 Å, none at 4.17 Å and half at 7.99 Å", "energy_meV_per_magnetic_atom": 65}, {"order": "spins opposed in half of the Mn–Mn pairs at 3.88 Å, all at 4.17 Å and none at 7.99 Å", "energy_meV_per_magnetic_atom": 92}, {"order": "spins opposed in all of the Mn–Mn pairs at 3.88 Å, none at 4.17 Å and all at 7.99 Å", "energy_meV_per_magnetic_atom": 155}]}, "ground_state": {"method": "r²SCAN", "program": "dft", "energy_above_hull_meV_per_atom": 76}, "notes_on_the_results": {"notes": ["By their coarse meshes of k-points, the list's energies can be several meV off.", "Spins are parallel out to 7.61 Å, and opposed in all of the Mn–Mn pairs at 8.04 Å and in none at 8.32 Å. The spins form alternating (101) layers, 1.7 Å apart.", "This is the lowest state found from eight collinear starts. The list's distances and energies, per Mn, are from rougher runs with fewer k-points, on the structure relaxed from parallel spins. With the two compared states relaxed and with the full k-points, this state lies 39 meV per Mn below parallel spins. The list leaves out further states, from +136 up."]}}